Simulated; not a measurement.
{"formula": "Sr2BiSe4", "space_group": "Pbam", "property": "optical response and colour of a metal", "method": {"name": "r²SCAN+rVV10", "program": "dft", "known_error": "In our tests on 21 metals, its reflectance near 633 nm missed the measured one by 4 percentage points in the median, but by 19 to 28 in copper, TiN and AuAl₂, and in an earlier test by 38 in VN."}, "notes": ["The spectrum is that of independent particles, without local fields or spin–orbit coupling. The free electrons' damping isn't calculated, but taken as 0.1 eV. The transitions between bands are smeared by 0.1 eV, and their lifetimes, which would smooth peaks and dips, are left out.", "A reflectance is a flat surface's at normal incidence, and the colour is that of its mirror reflection in daylight. They and ε are means over polarisations. The film is free-standing and has that mean ε, and the sunlight is AM1.5G. The sphere is far smaller than the wavelength, and a value for a range is a mean over photon energy. The dip is the lowest clear local minimum from 390 to 750 nm, and its place is only rough.", "The lowest plasmon is taken as the first energy at which ε₁ rises through zero with an ε₂ under 2, or under 5 if that zero is sharp. The strongest peak of energy loss can lie far higher. Over 8 eV ε₁ often grazes zero, so the plasmon can be many eV wide, and another zero could have counted. Its energy hasn't been tested against measurement."], "values": {"unscreened_plasma_energy_of_free_electrons_eV": 2.02, "least_unscreened_plasma_energy_over_polarisations_eV": 1.51, "polarisation_of_plasmon_and_onset": "along b", "lowest_plasmon_eV": 15.04, "interband_onset_eV": null, "reflectance_percent": {"450 nm": 29, "550 nm": 20, "633 nm": 18, "650 nm": 17}, "permittivity_at_633_nm": {"ε1": 5.6, "ε2": 1.4}, "dip_in_reflectance": {"wavelength_nm": 690, "reflectance_percent": 15}, "interband_ε2": {"0.5 eV": 9.5, "0.75 eV": 12, "1 eV": 8.8, "1.25 eV": 5.2, "1.5 eV": 2.7, "2 eV": 1.4, "3 eV": 5.2, "5 eV": 6.4}, "colour_CIELAB": {"L*": 52, "a*": 3, "b*": -13, "C*": 13}, "sunlight_absorbed_by_an_opaque_piece_percent": 73, "daylight_through_a_10_nm_film_percent": 77, "width_of_hyperbolic_range_eV": 0.0, "absorption_of_a_small_sphere_in_water_um2_per_um3": {"400 to 700 nm": 5.1, "700 to 1350 nm": 11}, "mean_interband_ε2_from_800_to_2500_nm": 8.2}, "structure": {"cell": {"a": 7.83, "b": 12.056, "c": 4.394}, "sites": [["Sr", "4g", 0.0979, 0.3167, 0], ["Bi", "2b", 0, 0, 0.5], ["Se", "4g", 0.2331, 0.0567, 0], ["Se", "4h", 0.1309, 0.7831, 0.5]], "relaxed_in": "r²SCAN+rVV10", "starting_structure": "a calculated one from the Alexandria database"}, "ground_state": {"method": "r²SCAN+rVV10", "program": "dft", "energy_above_hull_meV_per_atom": 105, "magnetic_order": "none"}, "notes_on_the_results": {"notes": ["The free electrons' plasma energy is 2.02 eV (1.9 along a, 2.6 along b and 1.5 along c). The plasmon is given for light polarised along b, where the crystal conducts best. That polarisation's ε₁ first rises through zero at 0.51 eV, but with an ε₂ of 16 that is too damped to count as a plasmon. The lowest zero that is sharp, or has little loss, is the plasmon at 15.04 eV.", "Up to 8 eV, the mean ε₂ of the transitions between bands has local peaks of 12 at 0.7 eV and 11 at 4.3 eV. For light polarised along b, the ε₂ of the transitions between bands is already over 1 at 0.3 eV, the lowest energy that is looked at, so no onset is given. A clear window, in which it stays under 1 just above the plasmon, is looked for only where the plasmon lies under 5 eV.", "At 633 nm, depending on the polarisation, it reflects 18% along a, 13% along b and 22% along c, a contrast of 9 points.", "Between 0.5 and 5 eV, a small sphere of it in water absorbs with its most prominent peak at 1.53 eV, where its cross-section for each volume is 15 μm² per μm³ and ε is −1.7 + 4.1i for the polarisation that absorbs most. By 5 eV that cross-section has risen further, to 66. The sphere's plasmon needs ε₁ near −3.5 and a small ε₂.", "From 0.68 eV to 1.69 eV, ε₁ is negative for one polarisation and positive for another, and that is the widest of several such stretches. But to count as hyperbolic it has to be larger in size than ε₂ in both, and no such range is 0.05 eV wide. Within that stretch it comes nearest at 1.36 eV, where ε is 1.7 + 3.5i along a, −3.7 + 6.4i along b and 5.2 + 1.6i along c."]}, "run_times": {"this_property": ["r²SCAN+rVV10 single point with independent-particle optics (14 atoms, 144 k-points, 72-point k-mesh for the optics, 232 bands, k·p interpolation between the k-points): 62 s on 16 vCPUs (Intel Xeon)."]}}